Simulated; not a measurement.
{"formula": "RhGa5", "space_group": "Cmcm", "property": "Bader charges", "method": {"name": "r²SCAN, with Bader's analysis of the density", "program": "our DFT code", "known_error": "In our tests on over 100 crystals, our DFT code's and VASP's mean charges of an element differed by 0.01 e in the median, and by about 0.3 e at most, in perchlorates, where our DFT code's match a calculation with all the electrons."}, "notes": ["Sites are numbered by element in the order of the structure's list, and are given only where an element's atoms differ by 0.05 e or more.", "A Bader charge is not an oxidation state: in a salt it's usually smaller, and in an alloy it also counts how the atoms share the space.", "Our own script averages the atoms' charges, and gives any maximum of the density on a bond between two like atoms of a non-metal or metalloid to those atoms.", "Electrons between the atoms, as in an electride, count as an atom's unless the density has a maximum there."], "caution": "The crystal's structure or ground state is in some doubt; see the notes after the results.", "structure": {"cell": {"a": 3.836, "b": 8.743, "c": 12.274}, "sites": [["Rh", "4c", 0, 0.1429, 0.25], ["Ga", "4c", 0, 0.8542, 0.25], ["Ga", "8f", 0, 0.2793, 0.0687], ["Ga", "8f", 0, 0.4381, 0.6227]], "relaxed_in": "r²SCAN", "starting_structure": "a calculated one from the Alexandria database"}, "values": {"mean_charges_e": {"Rh": -0.99, "Ga": 0.2}, "charges_of_unlike_sites_e": {"Ga1": 0.44, "Ga2": -0.03, "Ga3": 0.3}, "mean_basin_volumes_Å3": {"Rh": 18.9, "Ga": 16.8}}, "ground_state": {"method": "r²SCAN", "program": "our DFT code", "energy_above_hull_meV_per_atom": 40, "magnetic_order": "none"}, "notes_on_the_results": {"notes": ["The remaining notes are on the crystal's structure and ground state.", "Another structure of this formula, one from Alexandria in space group I4/mcm, lies 39 meV per atom below the crystal."]}, "run_times": {"this_property": ["Our DFT code, r²SCAN single point with Bader charges (12 atoms, 480 k-points): 24 s on 16 vCPUs (Intel Xeon)."]}}